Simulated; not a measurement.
{"material": "amorphous Si₆₉Al₃₁ oxynitride with 40% N", "nominal_atomic_percent": {"Al": 12.22, "N": 24.24, "O": 36.35, "Si": 27.19}, "how_its_cells_were_made": "The learned potential PET-MAD-S 1.6 cooled 6 melts of about 99 atoms (starting temperature 3500 to 4400 K) at 77 to 97 K/ps, with its pressure corrected to DFT's, to 45% of their starting temperature, and then to 300 K in a few ps. VASP, in r²SCAN+rVV10 without spin, then relaxed each glass's atoms and volume at 0 K. Springs kept the hot anions from pairing. So fast a quench leaves more disorder than a real glass has, and the composition may really crystallise or unmix.", "cell": "Number 5 of 6. One cell's values scatter about the glass's.", "atoms_in_the_cell": {"Al": 12, "N": 24, "O": 36, "Si": 27}, "structure": {"method": "A learned potential's quench, last relaxed in r²SCAN+rVV10 by our DFT code.", "cubic_cell_side_angstrom": 10.51, "positions_angstrom": {"Al": [[9.92, 7.11, 8.9], [1.9, 0.07, 6.54], [0.26, 9.84, 2.31], [3.34, 6.34, 5.5], [8.12, 5.05, 9.81], [9.74, 8.28, 6.01], [4.78, 7.11, 0.23], [3.72, 9.73, 9.21], [5.28, 0.2, 2.61], [8.03, 2.13, 8.83], [8.01, 3.08, 5.06], [7.01, 3.09, 0.7]], "N": [[4.19, 1.31, 1.74], [4.31, 1.08, 6.94], [10.25, 0.65, 3.5], [3.92, 4.05, 3.22], [6.61, 3.93, 9.66], [3.51, 7.71, 4.39], [5.47, 9.92, 8.69], [5.96, 7.22, 9.35], [10.34, 3.07, 1.51], [5.59, 7.32, 1.9], [6.32, 8.33, 4.06], [8.59, 9.28, 5.05], [0.13, 10.09, 6.32], [6.69, 7.92, 7.03], [1.27, 7.12, 9.04], [1.42, 0.76, 1.33], [3.06, 3.23, 0.8], [2.79, 0.04, 4.94], [3.18, 0.93, 9.57], [3.34, 8.27, 10.31], [9.57, 10.34, 0.9], [9.78, 6.46, 5.76], [2.02, 5.08, 4.98], [6.84, 9.96, 1.82]], "O": [[4.12, 5.29, 9.96], [9.0, 0.75, 8.31], [6.65, 1.85, 7.87], [2.32, 6.07, 0.93], [9.18, 6.54, 10.45], [5.61, 5.17, 7.64], [10.09, 5.71, 2.29], [3.93, 3.31, 8.46], [0.52, 7.93, 1.04], [1.5, 2.69, 3.55], [1.72, 7.07, 6.43], [1.88, 1.66, 7.31], [6.47, 10.32, 6.18], [8.75, 5.89, 8.26], [1.33, 8.89, 3.31], [8.68, 1.55, 5.48], [3.89, 6.96, 7.38], [8.2, 4.07, 6.48], [7.6, 1.48, 0.06], [0.26, 4.64, 7.05], [6.33, 3.28, 4.72], [9.49, 8.48, 7.86], [5.24, 0.92, 4.2], [8.9, 3.76, 3.7], [3.64, 2.85, 5.24], [8.15, 4.44, 1.15], [2.64, 9.25, 7.7], [0.46, 1.86, 9.7], [7.77, 9.27, 9.8], [0.57, 9.95, 9.2], [5.91, 3.24, 1.93], [8.53, 7.84, 2.16], [4.06, 9.36, 2.79], [9.18, 3.55, 9.46], [1.19, 4.38, 9.89], [4.82, 5.44, 5.28]], "Si": [[9.21, 5.21, 6.83], [2.54, 3.71, 4.19], [9.48, 0.27, 5.0], [0.52, 1.84, 2.56], [2.64, 4.68, 0.11], [4.06, 1.14, 5.25], [5.15, 4.29, 8.92], [6.98, 8.93, 5.55], [5.59, 6.78, 7.71], [2.94, 1.46, 0.64], [0.81, 5.71, 5.93], [0.31, 0.45, 10.47], [4.97, 4.01, 4.6], [6.6, 8.69, 8.78], [0.07, 3.28, 10.3], [4.82, 7.89, 3.35], [2.39, 7.63, 7.85], [9.7, 7.01, 1.43], [3.28, 1.84, 8.1], [2.78, 9.2, 3.92], [6.98, 8.34, 2.43], [7.91, 10.38, 0.55], [10.01, 10.1, 7.96], [5.82, 0.55, 7.46], [9.34, 4.25, 2.28], [4.34, 2.99, 1.96], [1.89, 7.44, 0.11]]}}, "density": {"method": "The volume that VASP's r²SCAN+rVV10 gave after the learned potential's quench.", "known_error": "It was 4% from the measured density (root mean square) in 45 oxide glasses and dense films.", "g_per_cm3": 2.85}, "thermal_conductivity": {"method": "Calculated by the harmonic theory of Allen and Feldman, in r²SCAN+rVV10 without spin, by our plane-wave PAW DFT code. That relaxed the cell's atoms again at its volume, to 0.003 eV/Å, and found its force constants by perturbation theory, at 500 eV and Γ. They were interpolated to 4×4×4 wavevectors, with the long-ranged forces of the Born charges. A mode's diffusivity sums its couplings to the others by the heat flux, and we gave that sum's delta function a Gaussian's standard deviation of 1.6 meV, which is four spacings of the lower half of the modes. The modes have Bose–Einstein statistics, and the structure is frozen at every temperature. Anharmonicity, the long free paths of sound waves, any electrons' heat and a film's interfaces are left out.", "known_error": "It usually reads low, and it failed its check on films. For about 55 bulk oxide glasses at room temperature, it gave a median 0.8 of the measured value, and 0.65 to 1.1 for eight in ten. About a quarter of those were measured as diffusivities, which we multiplied by our own heat capacities. For 19 oxide and nitride films the median was 0.8 too, but that range was 0.5 to 1.6, and it predicted the changes between one laboratory's films no better than assuming none. In–Zn and In–Ga–Zn oxides read 0.45 to 0.75, and no oxide of Hf or Zr could be checked. Other temperatures are nearly unchecked, and the cold values can be much lower still, as Si₃N₄'s was at 100 K.", "at_300_k_w_per_m_k": 1.2, "along_x_y_and_z_at_300_k_w_per_m_k": [1.27, 1.15, 1.18], "by_temperature_w_per_m_k": {"100 K": 0.485, "150 K": 0.751, "200 K": 0.948, "250 K": 1.09, "300 K": 1.2, "400 K": 1.35, "500 K": 1.43, "600 K": 1.49}}, "dielectric_response": {"method": "Perturbation theory in r²SCAN+rVV10 by our DFT code, on a shifted 2×2×2 mesh, with the ions' part from the harmonic modes at Γ. One soft mode can dominate that part in a cell.", "known_error": "These weren't themselves checked against measurements. In 356 oxide cells both constants were a median 2% above those of a method in VASP, whose static constant erred by about 25% against measured oxides. That one was 1.6 to 1.8 times too high for five of nine films with much La or Zr, and only 0.4 to 0.6 of the four highest measured constants, those of Nb₂O₅, SrTa₂O₆, LaLuO₃ and a bismuth borate.", "electronic_dielectric_constant": 3.1, "static_dielectric_constant": 7.05, "mean_born_charges_e": {"Al": 2.81, "N": -2.17, "O": -1.86, "Si": 3.16}}, "run_times": ["r²SCAN+rVV10 relaxation, perturbation theory with a field and Allen–Feldman sums in our DFT code (99 atoms): 308 s on 16 vCPUs (AMD EPYC)."]}